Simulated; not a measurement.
{"formula": "Hg2Nb2O7", "space_group": "Fd-3m", "property": "large polarons", "method": {"name": "r²SCAN, by Fröhlich's model and Feynman's solution of it, from the band masses, the Born charges and the vibrations at Γ", "program": "dft", "known_error": "In our tests on six simple semiconductors and halides, the electrons' coupling lay within 20% of the value that follows from measurements in five (listed by Devreese, arXiv:cond-mat/0004497) and was half of it in CuCl (whose measured phonon we took from memory), and holes, edges of d or f bands and compounds of Pb, Bi or Po weren't tested."}, "notes": ["Spin–orbit coupling is left out. Where an edge is made of the levels of Hg, other than s levels, it can change that carrier's mass severalfold, and the other values change with the mass.", "Masses are in electron masses, at the polar phonons' energy from each band edge, and α is the Fröhlich coupling. The model leaves out short-range forces, which can trap a carrier whatever its α.", "Here k is in the reciprocal vectors of the cell that is given."], "caution": "Some of these results are doubtful; see the notes after them.", "structure": {"origin_choice": 2, "cell": {"a": 10.483}, "sites": [["Hg", "16c", 0, 0, 0], ["Nb", "16d", 0.5, 0.5, 0.5], ["O", "8a", 0.125, 0.125, 0.125], ["O", "48f", 0.4351, 0.125, 0.125]], "relaxed_in": "r²SCAN", "starting_structure": "a calculated one from the Materials Project"}, "values": {"electron_frohlich_coupling": null, "electron_polaron_binding_meV": null, "electron_polaron_mass_m_e": null, "hole_frohlich_coupling": null, "hole_polaron_binding_meV": null, "hole_polaron_mass_m_e": null, "mean_longitudinal_polar_phonon_meV": null}, "ground_state": {"method": "r²SCAN", "program": "dft", "energy_above_hull_meV_per_atom": 0, "magnetic_order": "none"}, "notes_on_the_results": {"notes": ["A vibration at Γ is imaginary, at 109i cm⁻¹, so the crystal would distort. That vibration's kinetic energy is 53% O and 43% Nb.", "ε∞ is 6.90. What follows is for the undistorted crystal, and leaves out any vibration that stays imaginary with the long wave's own field. By the others, 1/ε∞ − 1/ε₀, as a mean over directions, is 0.154, which is over 1/ε∞, as it can be only in an unstable crystal. The longitudinal polar modes that screen most lie between 31 and 87 meV. Of all this, only ε∞ counts as a value.", "Electrons, at Γ: the conductivity mass is 0.26, and α uses ⟨√m⟩² = 0.26. Summed over the polar modes, α is 1.15, and with a mean phonon of 67 meV the length √(ħ/2mω) is 14.8 Å. The polaron is bound by 78.4 meV, and its mass is 0.32. None of these numbers for the electrons counts as a value, since the crystal would distort.", "Holes, at a point near k = (0.4, 0.4, 0): the conductivity mass is 0.18, and α uses ⟨√m⟩² = 2.4. Summed over the polar modes, α is 3.52, and with a mean phonon of 67 meV the length √(ħ/2mω) is 4.8 Å. That is only a few atomic spacings, so the model's values are rough, and the carrier may well trap itself and hop. The polaron is bound by 249 meV, and its mass is 0.30. With the band's anisotropy, the coupling is taken to add to the polaron's mass as α = 2.58 would in a round band. By direction and band, the masses run from about 0.41 to 15 or more, so one mass stands for them only roughly. None of these numbers for the holes counts as a value, since the crystal would distort, and since in some directions their band turns back short of the energy at which its mass is fitted, which can make the conductivity mass several times too light, and since in r²SCAN another valley at L, or a flat stretch of the band, lies within 0.05 eV of their edge, and the model leaves that out.", "With so narrow a calculated gap, ε∞ and a light band's mass can be far off, and the polarons' values with them.", "The remaining notes are on the crystal's structure and ground state.", "At its size, the gap in r²SCAN is typically 20 to 40% too narrow, by our tests, and can be under half the real one."]}, "run_times": {"this_property": ["r²SCAN DFPT Γ-point phonons, permittivity and Born charges with their ground state (22 atoms, 4×4×4 k-mesh, further k-points of its own for the field's response): 13 min on 4 vCPUs (AMD EPYC 7R43).", "r²SCAN single point with band energies, 2 runs (22 atoms, 3×3×3 k-mesh): 10 s (bands at 49 k-points) and 12 s (bands at 99 k-points) on 16 vCPUs (AMD EPYC).", "r²SCAN single point with band energies, 2 runs (22 atoms, 3×3×3 k-mesh, bands at 3 k-points): 9 to 10 s each on 4 vCPUs (AMD EPYC).", "Together these used 57 vCPU-minutes."]}}